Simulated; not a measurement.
{"formula": "Ca2InN", "space_group": "Cmcm", "property": "Seebeck coefficient against doping and temperature", "of": {"carriers": "holes"}, "method": {"name": "Boltzmann equation at a constant relaxation time, on HSE06's bands with spin–orbit coupling, as our own script fitted them to its levels and r²SCAN's", "program": "The DFT code and BoltzTraP2 26.3.1", "known_error": "In our tests on five undoped semimetals at 300 K, it had the wrong sign in two, and missed the measured coefficients by 8 to 79 μV/K, while it gave another, Fe₂VAl, a false gap of about 1 eV. In later tests with the DFT code on ScAs and WSi₂, whose bands overlap by over 1 eV, it had the right signs, and missed their small coefficients by up to 7 μV/K. Our only test on a doped crystal whose bands overlap by over 0.1 eV in r²SCAN was Cu₃SbSe₄, which is really a semiconductor, and there it missed measured coefficients by up to 370 μV/K. Our checks add no k-points between the lines that a note describes, so a value can occasionally be off by several times what they show, above all where many bands cross near an edge, as in a supercell."}, "notes": ["Each mass is that of one parabolic band with as many holes and the same conductivity or Seebeck coefficient. Those are of the holes alone, and count the undoped crystal's own among them.", "While one sign of carrier conducts, the coefficient depends on how the relaxation time changes with energy, and not on its length. The second set of values has scattering in proportion to the density of states, which in doped crystals missed measurements by more, nearly always falling short, and sometimes had the wrong sign. Among undoped semimetals it had the measured sign in CoSi, NbP, NbAs, TaAs and ScAs, but on r²SCAN's bands not in Fe₂VAl.", "Doping only moves the Fermi level in the static crystal's bands, which is crude at 10²¹ per cm³. Phonon drag and polarons are left out, and whether the crystal can be so doped or so heated isn't calculated."], "caution": "Some of these results are doubtful; see the notes after them.", "values": {"net_doping_per_cm3": [1e+18, 1e+19, 1e+20, 1e+21], "seebeck_coefficient_microvolt_per_K": {"300 K": [15, 15, 15, 9], "600 K": [19, 19, 19, 16], "900 K": [17, 17, 18, 20]}, "seebeck_coefficient_with_scattering_by_density_of_states_microvolt_per_K": {"300 K": [-5, -5, -1, 16], "600 K": [-16, -15, -12, 11], "900 K": [-24, -24, -21, 0]}, "seebeck_coefficient_by_axis_microvolt_per_K": {"a": {"300 K": [14, 14, 13, 7], "600 K": [16, 16, 17, 13], "900 K": [14, 14, 15, 16]}, "b": {"300 K": [null, null, null, 37], "600 K": [null, null, null, 75], "900 K": [null, null, null, 105]}, "c": {"300 K": [17, 17, 16, 12], "600 K": [21, 21, 21, 20], "900 K": [19, 19, 20, 24]}}, "conductivity_over_relaxation_time_1e18_per_ohm_m_s": {"300 K": [140, 140, 140, 160], "600 K": [140, 140, 140, 150], "900 K": [140, 140, 140, 150]}, "conductivity_over_relaxation_time_by_axis_1e18_per_ohm_m_s": {"a": {"300 K": [270, 280, 280, 310], "600 K": [270, 270, 280, 300], "900 K": [280, 280, 280, 300]}, "b": {"300 K": [null, null, null, 6.5], "600 K": [null, null, null, 6.9], "900 K": [null, null, null, 7.4]}, "c": {"300 K": [130, 130, 130, 150], "600 K": [130, 130, 130, 150], "900 K": [140, 140, 140, 150]}}, "undoped_seebeck_coefficient_microvolt_per_K": {"300 K": 15, "600 K": 19, "900 K": 17}, "undoped_seebeck_coefficient_with_scattering_by_density_of_states_microvolt_per_K": {"300 K": -5, "600 K": -16, "900 K": -24}, "undoped_seebeck_coefficient_by_axis_microvolt_per_K": {"a": {"300 K": 14, "600 K": 16, "900 K": 14}, "b": {"300 K": null, "600 K": null, "900 K": null}, "c": {"300 K": 17, "600 K": 21, "900 K": 19}}, "undoped_conductivity_over_relaxation_time_1e18_per_ohm_m_s": {"300 K": 140, "600 K": 140, "900 K": 140}, "undoped_conductivity_over_relaxation_time_by_axis_1e18_per_ohm_m_s": {"a": {"300 K": 270, "600 K": 270, "900 K": 280}, "b": {"300 K": null, "600 K": null, "900 K": null}, "c": {"300 K": 130, "600 K": 130, "900 K": 140}}, "undoped_carriers_of_each_sign_per_cm3": {"300 K": 9.5e+20, "600 K": 9.9e+20, "900 K": 1e+21}, "fermi_level_below_the_valence_band_top_eV": {"300 K": [0.42, 0.42, 0.43, 0.5], "600 K": [0.41, 0.41, 0.42, 0.5], "900 K": [0.4, 0.4, 0.41, 0.5]}, "conductivity_mass_in_electron_masses": {"300 K": [0.35, 0.35, 0.36, 0.41], "600 K": [0.37, 0.37, 0.38, 0.42], "900 K": [0.39, 0.39, 0.4, 0.44]}, "seebeck_mass_in_electron_masses": {"300 K": [1.4, 1.4, 1.4, 1.2], "600 K": [1.2, 1.2, 1.2, 1.1], "900 K": [1.1, 1.1, 1.1, 1.0]}, "highest_power_factor_over_relaxation_time_1e10_W_per_m_K2_s": {"300 K": 3.1, "600 K": 5.1, "900 K": 6.0}, "doping_at_that_power_factor_per_cm3": {"300 K": 1e+17, "600 K": 3e+20, "900 K": 9e+20}, "seebeck_coefficient_at_that_power_factor_microvolt_per_K": {"300 K": 15, "600 K": 19, "900 K": 20}, "overlap_of_these_bands_eV": 0.75}, "structure": {"cell": {"a": 3.484, "b": 20.298, "c": 4.972}, "sites": [["Ca", "4c", 0, 0.1217, 0.25], ["Ca", "4c", 0, 0.281, 0.25], ["In", "4c", 0, 0.4617, 0.25], ["N", "4c", 0, 0.6995, 0.25]], "relaxed_in": "r²SCAN", "starting_structure": "a measured one from the Crystallography Open Database"}, "ground_state": {"method": "r²SCAN", "program": "dft", "energy_above_hull_meV_per_atom": 0, "magnetic_order": "none"}, "notes_on_the_results": {"notes": ["The bands are r²SCAN's, corrected by a fit to HSE06's own levels at 46 k-points. Near the edges the fit misses a point that is left out of it by about 5 meV, on average.", "The bands have an overlap of 0.75 eV. A narrow gap or an overlap can change much with the method, and these results with it.", "Within 0.3 eV of their top, the valence bands have maxima at a point near k = (0.41, 1, 0) (2 valleys) and at a point near k = (0.22, 1, 0) (2 valleys, 0.26 eV lower). Here k is in the reciprocal axes of the conventional cell. Valleys with a barrier of under 15 meV between them count as one. Where two bands cross, the interpolation can make the crossing look like a valley.", "The sums count the calculated bands' states within 1.2 eV of the band edges, with BoltzTraP2's limit on the Fermi function's argument (fd._FD_XMAX) set to 60. For the second set, our script finds the mean squared velocity at each energy in bins of 0.005 meV, on up to eight randomly shifted k-meshes.", "BoltzTraP2 interpolated the bands from 1,035 k-points that symmetry leaves distinct, and misses further points in and around the overlap by about 6 meV. The crystal's lattice planes lie up to 10.1 Å apart, so each k-point near a band edge was put on a line of 16 across the zone, at right angles to those planes. As a check, the sums were repeated with lines of half as many, and with a Fourier series that is smoother from one line to the next, and on a coarser mesh of the interpolated bands, each time with other random shifts. That changes the given tables of Seebeck coefficients and conductivities by 1% or less, with a coefficient's size taken as at least 86 μV/K and at most 500. The values along an axis are null wherever it conducts under 2% as well as the best, since the fit's errors of a few meV can exceed the bands' own dispersion along it.", "If the real crystal has a gap, even HSE06 may leave it too narrow or closed, since the structure was relaxed without one, which can move the bonds that set it.", "The undoped crystal's own electrons and holes change the coefficient by 10 μV/K or more up to 10²¹ per cm³ at 300 K, up to 10²¹ at 600 K and up to 10²¹ at 900 K, and the second set's often at heavier doping and lower temperature too. Those values hang on the overlap, and on giving electrons and holes the same relaxation time.", "The undoped values hang on the overlap, and the coefficient above all on the assumption that electrons and holes have the same relaxation time. At 300, 600 and 900 K the two sets disagree even in its sign, so the bands alone don't settle it.", "The values without an axis are for grains of all orientations side by side. It can conduct under 5% as well along b as it does at best, so the coefficient there is of little use, and a few carriers of the other sign can set it.", "The highest power factor is sought among the dopings of 10¹⁷ to 10²¹ per cm³ that give the coefficient the carriers' own sign, and leave the Fermi level within 0.5 eV of the overlap. At 300 K it is still rising at one of those limits. At 300, 600 and 900 K its coefficient is under 100 μV/K in size, so the carriers' own conduction of heat would leave a poor thermoelectric."]}, "run_times": {"this_property": ["r²SCAN+SOC single point with band energies, 13 runs (8 atoms, 336 k-points): from 18 s (bands at 12 k-points) to 66 s (bands at 142 k-points) on 16 vCPUs, summing to 7.2 min.", "Gaussian-process model of a hybrid's correction to the bands, 3 runs: 1 s each on 4 vCPUs (Intel Xeon), summing to 3 s.", "HSE06+SOC single point with band energies, 2 runs (8 atoms, 36 k-points, light settings): 6.0 min (bands at 15 k-points) and 7.4 min (bands at 19 k-points) on 16 vCPUs (AMD EPYC).", "BoltzTraP2, band interpolation and Boltzmann transport, 4 runs (8 atoms, 8 bands): from 38 s to 1.7 min (both of those: 1,035 irreducible k-points) on 4 vCPUs (AMD EPYC), summing to 5.1 min.", "BoltzTraP2, band interpolation and search for valleys (8 atoms, 8 bands, 616 irreducible k-points): 37 s on 4 vCPUs (AMD EPYC).", "Together these used 5.9 vCPU-hours."]}}